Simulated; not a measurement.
{"series": "N between two crystals of W(110)", "what_changes": "its amount", "about": "These values are gathered from the members' own records, and the series may have further members that aren't given here. A pair of members is compared in the methods that have both. The methods disagree on it if two put it in opposite orders, each by more than any stated margin, and it's otherwise too close to tell if one is within that margin. Signs are counted likewise. A percentage is null where the mean size is within the margin. Agreement between methods doesn't show that they're right.", "quantities": [{"quantity": "the specific resistance at 300 K, in fΩ m²", "methods_and_checks": ["Landauer transmission at zero bias between perfect leads, by plane-wave DFT, with every method on one structure. The value is 1/G − (1/G₁ + 1/G₂)/2, where G₁ and G₂ are the ballistic conductances of the two leads alone. A join with foreign atoms is in the lowest form that was found with the conductors' faces free to rearrange, and not as a process would leave it. Leads of one conductor are aligned or twinned, so their clean join has no ordinary grain boundary and little or no resistance, whereas two conductors' has its own. Its values can differ twofold between nearly tied forms, or between repeats. This method missed its lab check. On sharp joins of 27 pairs of elemental metals, the main method differed from the resistances measured in cold, mostly sputtered multilayers by a factor of 1.8 on average, with 16 too high, and several off by over threefold. A magnet counted by a quarter of the sum of its two spins' resistances. Without the 4 pairs that mix most in those samples the mean factor was 1.6. Where two pairs' measurements differ by over 75%, it ordered them rightly 83% of the time. Through a layer of h-BN it was many orders of magnitude under the one measurement, whose transferred sheet may not have been in clean contact. We found no usable measurement for a conducting liner, a residue or a compound's join."], "members": [{"member": "about 3 N atoms per nm²", "note": "It has 3.5 per nm². From the bottom up, the repeat's layers of atoms around the N are 8 W / 8 W / 1 N / 7 W / 1 N / 8 W / 8 W, with 2.2, 1.3, 1.0, 1.0, 1.3 and 2.2 Å between their mean heights. The plane there that the fewest bonds between the leads' atoms cross has 97% as many as in the lower crystal, counting a bond as fading from 2.83 to 3.16 Å. Other forms, in r²SCAN: 0.584 (0.05 J/m² higher).", "r²SCAN": 0.693, "PBEsol": 0.62, "LAK": 0.78, "PBEsol+SOC": 0.797}, {"member": "about 7.5 N atoms per nm²", "note": "It has 7.0 per nm². From the bottom up, the repeat's layers of atoms around the N are 8 W / 8 W / 4 N / 8 W / 8 W, with 2.3, 1.3, 1.3 and 2.3 Å between their mean heights. The plane there that the fewest bonds between the leads' atoms cross has 50% as many as in the lower crystal, counting a bond as fading from 2.83 to 3.16 Å. Other forms, in r²SCAN: 1.11 (0.03 J/m² higher) and 1.31 (0.04 J/m² higher)."}, {"member": "about 12 N atoms per nm²", "note": "It has 12.3 per nm². From the bottom up, the repeat's layers of atoms around the N are 8 W / 8 W / 7 N / 8 W / 8 W, with 2.2, 1.4, 1.4 and 2.2 Å between their mean heights. The plane there that the fewest bonds between the leads' atoms cross has 43% as many as in the lower crystal, counting a bond as fading from 2.83 to 3.16 Å. Other forms, in r²SCAN: 1.82 (0.10 J/m² higher).", "r²SCAN": 1.42, "PBEsol": 1.34, "LAK": 1.42, "PBEsol+SOC": 1.62}]}, {"quantity": "the least work of separation that was found, with the foreign atoms free to take either face, in J/m²", "methods_and_checks": ["Plane-wave DFT, at 0 K, with the other methods as single points. A join with foreign atoms is in the lowest form that was found with the conductors' faces free to rearrange, and not as a process would leave it. Leads of one conductor are aligned or twinned, so their clean join has no ordinary grain boundary and little or no resistance, whereas two conductors' has its own. Its values can differ twofold between nearly tied forms, or between repeats. The work of separation is the least that was found for a cut at the join, with the foreign atoms free to take any place on either face, so a fast crack may need more. The leads' atoms only relax after each such move, though that can rebuild a face. None comes from or goes to the bulk on parting, so the faces keep any vacancies of the join. Works of adhesion missed our lab check, on 12 similar pairs, nearly all with Cu. Clean cells at 0 K differed from the measurements, most of which were made hot, by 99% of their size on average (10 too high)."], "members": [{"member": "about 3 N atoms per nm²", "note": "It has 3.5 per nm². From the bottom up, the repeat's layers of atoms around the N are 8 W / 8 W / 1 N / 7 W / 1 N / 8 W / 8 W, with 2.2, 1.3, 1.0, 1.0, 1.3 and 2.2 Å between their mean heights. The plane there that the fewest bonds between the leads' atoms cross has 97% as many as in the lower crystal, counting a bond as fading from 2.83 to 3.16 Å.", "r²SCAN": 5.67, "PBEsol": 5.9, "RPBE": 4.85}, {"member": "about 7.5 N atoms per nm²", "note": "It has 7.0 per nm². From the bottom up, the repeat's layers of atoms around the N are 8 W / 8 W / 4 N / 8 W / 8 W, with 2.3, 1.3, 1.3 and 2.3 Å between their mean heights. The plane there that the fewest bonds between the leads' atoms cross has 50% as many as in the lower crystal, counting a bond as fading from 2.83 to 3.16 Å.", "r²SCAN": 4.25, "PBEsol": 4.57, "RPBE": 3.45}, {"member": "about 12 N atoms per nm²", "note": "It has 12.3 per nm². From the bottom up, the repeat's layers of atoms around the N are 8 W / 8 W / 7 N / 8 W / 8 W, with 2.2, 1.4, 1.4 and 2.2 Å between their mean heights. The plane there that the fewest bonds between the leads' atoms cross has 43% as many as in the lower crystal, counting a bond as fading from 2.83 to 3.16 Å.", "r²SCAN": 3.27, "PBEsol": 3.65, "RPBE": 2.36}], "agreement": {"margin": 0.05, "all methods": {"on_each_member's_sign": {"agree": 3, "disagree": 0}, "on_each_pair's_order": {"agree": 3, "disagree": 0}}, "PBEsol against r²SCAN": {"on_each_member's_sign": {"agree": 3, "disagree": 0}, "on_each_pair's_order": {"agree": 3, "disagree": 0}, "mean_difference": 0.31, "mean_absolute_difference_as_percent_of_the_mean_size": 7.1, "mean_absolute_difference_in_changes_between_members_as_percent_of_their_mean_size": 6.2}, "RPBE against r²SCAN": {"on_each_member's_sign": {"agree": 3, "disagree": 0}, "on_each_pair's_order": {"agree": 3, "disagree": 0}, "mean_difference": -0.843, "mean_absolute_difference_as_percent_of_the_mean_size": 19.2, "mean_absolute_difference_in_changes_between_members_as_percent_of_their_mean_size": 4.6}}}]}